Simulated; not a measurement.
{"formula": "Cs2MnSnSe4", "space_group": "Fddd", "property": "Bader charges", "method": {"name": "r²SCAN+rVV10, with Bader's analysis of the density", "program": "our DFT code", "known_error": "In our tests on over 100 crystals, our DFT code's and VASP's mean charges of an element differed by 0.01 e in the median, and by about 0.3 e at most, in perchlorates, where our DFT code's match a calculation with all the electrons."}, "notes": ["A Bader charge is not an oxidation state: in a salt it's usually smaller, and in an alloy it also counts how the atoms share the space.", "Our own script averages the atoms' charges, and gives any maximum of the density on a bond between two like atoms of a non-metal or metalloid to those atoms.", "The values leave out spin–orbit coupling.", "The remaining notes are on the crystal's structure and ground state.", "Without a U, the gap in r²SCAN+rVV10 of a compound with moments on an open d shell can be several times too narrow.", "r²SCAN+rVV10 can choose the wrong magnetic order, or give one to a crystal that really has none."], "values": {"mean_charges_e": {"Cs": 0.81, "Mn": 1.07, "Sn": 1.2, "Se": -0.97}, "mean_basin_volumes_Å3": {"Cs": 39.9, "Mn": 15.3, "Sn": 20.3, "Se": 41.1}}, "structure": {"origin_choice": 2, "cell": {"a": 6.351, "b": 14.241, "c": 24.744}, "sites": [["Cs", "16g", 0.125, 0.125, 0.4438], ["Mn", "8a", 0.125, 0.125, 0.125], ["Sn", "8b", 0.125, 0.125, 0.625], ["Se", "32h", 0.1211, 0.2768, 0.9324]], "relaxed_in": "r²SCAN+rVV10", "starting_structure": "a calculated one from the Alexandria database"}, "ground_state": {"method": "r²SCAN+rVV10", "program": "our DFT code", "energy_above_hull_meV_per_atom": 5, "magnetic_order": "antiferromagnetic"}, "run_times": {"this_property": ["Our DFT code, r²SCAN+rVV10 single point with Bader charges (32 atoms, 48 k-points, spin-polarised): 2.4 min on 16 vCPUs (Intel Xeon)."]}}